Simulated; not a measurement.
{"formula": "SrCa7Mn7TiO24", "space_group": "R3m", "property": "effective masses", "method": {"name": "r²SCAN+U without spin–orbit coupling or phonons, as the bare bands' conductivity masses, averaged over each edge's carriers at 300 K", "program": "The DFT code and BoltzTraP2 26.3.1", "known_error": "We have no test on magnets, whose masses depend strongly on the functional and the U."}, "notes": ["The distance to the next band is the least at one k-point, among the states within 0.1 eV of the edge.", "A density-of-states mass is that of one band with both spins which would hold as many carriers.", "The moments are held in their order, which a real crystal may have lost at 300 K. Another order, even of nearly the same energy, can halve or double a heavy mass.", "The calculated cell is nearly 8 copies of a smaller one. That folds the bands, so the next band can be the same one, brought from another wavevector.", "These masses can depend strongly on the U, and with the same U two codes differed by a quarter in one of our tests. Real carriers in such a crystal may hop as small polarons, which are left out.", "The remaining notes are on the crystal's structure and ground state.", "In our tests on oxides, the gap in r²SCAN with a U missed measured ones by 0.5 eV on average, and was about as often too wide as too narrow.", "r²SCAN+U can choose the wrong magnetic order, or give one to a crystal that really has none."], "caution": "Some of these results are doubtful; see the notes after them.", "values": {"electron_mass_mₑ": 0.42, "electron_density_of_states_mass_mₑ": 2.0, "effective_density_of_conduction_states_at_300_K_per_cm3": 7e+19, "distance_to_the_next_conduction_band_of_its_spin_eV": 0.0, "distance_to_the_conduction_bottom_of_the_other_spin_eV": 0.0, "hole_mass_mₑ": 1.8, "hole_density_of_states_mass_mₑ": 3.6, "effective_density_of_valence_states_at_300_K_per_cm3": 1.7e+20, "distance_to_the_next_valence_band_of_its_spin_eV": 0.0, "distance_to_the_valence_top_of_the_other_spin_eV": 0.05}, "structure": {"cell": {"a": 10.612, "c": 13}, "sites": [["Sr", "3a", 0, 0, -0.0009], ["Ca", "3a", 0, 0, 0.4959], ["Ca", "9b", 0.1653, 0.8347, 0.3307], ["Ca", "9b", 0.1678, 0.8322, 0.8321], ["Mn", "3a", 0, 0, 0.2489], ["Mn", "9b", 0.1662, 0.8338, 0.581], ["Mn", "9b", 0.1672, 0.8328, 0.0817], ["Ti", "3a", 0, 0, 0.7467], ["O", "9b", 0.0843, 0.9157, 0.1669], ["O", "9b", 0.0845, 0.9155, 0.6628], ["O", "9b", 0.2479, 0.7521, 0.4981], ["O", "9b", 0.2504, 0.7496, 0.9986], ["O", "18c", 0.0004, 0.2532, 0.9983], ["O", "18c", 0.0844, 0.4174, 0.1646]], "relaxed_in": "r²SCAN+U (U = 1.7 eV on Mn and 1.4 eV on Ti)", "starting_structure": "a calculated one from the Materials Project"}, "ground_state": {"method": "r²SCAN+U", "program": "dft", "energy_above_hull_meV_per_atom": 59, "magnetic_order": "ferrimagnetic"}, "notes_on_the_results": {"notes": ["Two bands of one spin meet at the conduction bottom, to within 5 meV.", "Three bands of one spin meet at the valence top, to within 5 meV.", "The gap of these bands, 0.91 eV, is well under HSE06's, 1.98, but HSE06 can overstate the gaps of such compounds, so either may be the nearer."]}, "run_times": {"this_property": ["r²SCAN+U single point with band energies, 6 runs (40 atoms, 108 k-points, spin-polarised): from 1.9 min (bands at 23 k-points) to 21 min (bands at 320 k-points) on 16 vCPUs, summing to 53 min.", "BoltzTraP2, band interpolation and Boltzmann transport (40 atoms, 20 bands, 625 irreducible k-points): 16 s on 4 vCPUs (AMD EPYC).", "Together these used 14 vCPU-hours."]}}